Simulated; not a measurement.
{"series": "Core levels of the products of the adsorption of Hhfac on the bare nonpolar faces of hexagonal semiconductors", "what_changes": "the compound", "about": "These values are gathered from the members' own records, and the series may have further members that aren't given here. A pair of members is compared in the methods that have both. The methods disagree on it if two put it in opposite orders, each by more than any stated margin, and it's otherwise too close to tell if one is within that margin. Signs are counted likewise. A percentage is null where the mean size is within the margin. Agreement between methods doesn't show that they're right.", "quantities": [{"quantity": "F 1s binding energy from the clean face's vacuum level, in eV", "methods_and_checks": ["Plane-wave PAW DFT in VASP 6.6.1, as the difference of total energies with and without a core hole, corrected on a surface for the hole's periodic images. Each functional takes the same structure, which r²SCAN+rVV10 in our DFT code relaxed, mostly from a learned potential's proposal. Each element's binding energies are tied to one measured line, so the functionals' agreement on their size shows little, and it's their changes between members that test them. The runs have a frozen core, and on our test molecules r²SCAN's 2p shifts of Al, Si, P and S were on average 6 to 7% larger than all-electron PySCF's, by up to 0.6 eV, and some metals' were off by as large a share or more. A small shift whose initial- and final-state parts nearly cancel can be off by a larger one. A member with unlike atoms of an element gives the sort that its note names. Unless the quantity names an element, that atom can be of another element from one member to the next, as the one that binds comes first. Outside metals each face has its own zero, its vacuum level, so a change of binding energy between faces includes that of their potentials, and spectra wouldn't show it as it stands. Members can differ in their site and coverage, and their own records have the known errors."], "members": [{"member": "bare AlN(10-10)", "note": "1s of F, bonded to Al of the surface; its sort is unchecked against measurements", "r²SCAN": 688.72, "HSE06": 688.55, "PBEsol": 688.78}, {"member": "bare GaN(10-10)", "note": "1s of F in C5HF6O2, bonded to C, and to Ga of the surface; its sort is unchecked against measurements", "r²SCAN": 692.58, "HSE06": 692.56, "PBEsol": 692.51}, {"member": "bare wurtzite ZnO(10-10)", "note": "1s of F in C5HF6O2, bonded to C; its sort is unchecked against measurements", "r²SCAN": 693.03, "HSE06": 693.13, "PBEsol": 692.91}], "agreement": {"margin": 0.1, "all methods": {"on_each_member's_sign": {"agree": 3, "disagree": 0}, "on_each_pair's_order": {"agree": 3, "disagree": 0}}, "HSE06 against r²SCAN": {"on_each_member's_sign": {"agree": 3, "disagree": 0}, "on_each_pair's_order": {"agree": 3, "disagree": 0}, "mean_difference": -0.03, "mean_absolute_difference_as_percent_of_the_mean_size": 0.0, "mean_absolute_difference_in_changes_between_members_as_percent_of_their_mean_size": 6.3}, "PBEsol against r²SCAN": {"on_each_member's_sign": {"agree": 3, "disagree": 0}, "on_each_pair's_order": {"agree": 3, "disagree": 0}, "mean_difference": -0.0433, "mean_absolute_difference_as_percent_of_the_mean_size": 0.0, "mean_absolute_difference_in_changes_between_members_as_percent_of_their_mean_size": 4.2}}}, {"quantity": "shift from free Hhfac's F bonded to C, in eV", "methods_and_checks": ["Plane-wave PAW DFT in VASP 6.6.1, as the difference of total energies with and without a core hole, corrected on a surface for the hole's periodic images. Each functional takes the same structure, which r²SCAN+rVV10 in our DFT code relaxed, mostly from a learned potential's proposal. Each element's binding energies are tied to one measured line, so the functionals' agreement on their size shows little, and it's their changes between members that test them. The runs have a frozen core, and on our test molecules r²SCAN's 2p shifts of Al, Si, P and S were on average 6 to 7% larger than all-electron PySCF's, by up to 0.6 eV, and some metals' were off by as large a share or more. A small shift whose initial- and final-state parts nearly cancel can be off by a larger one. A member with unlike atoms of an element gives the sort that its note names. Unless the quantity names an element, that atom can be of another element from one member to the next, as the one that binds comes first. Outside metals each face has its own zero, its vacuum level, so a change of binding energy between faces includes that of their potentials, and spectra wouldn't show it as it stands. Members can differ in their site and coverage, and their own records have the known errors."], "members": [{"member": "bare AlN(10-10)", "note": "1s of F, bonded to Al of the surface; counted from free Hhfac's F bonded to C (the mean of 3 such atoms, at 694.56 eV in r²SCAN, which lie from 694.52 to 694.63); its sort is unchecked against measurements", "r²SCAN": -5.84, "HSE06": -6.04, "PBEsol": -5.74}, {"member": "bare GaN(10-10)", "note": "1s of F in C5HF6O2, bonded to C, and to Ga of the surface; counted from free Hhfac's F bonded to C (the mean of 6 such atoms, at 694.49 eV in r²SCAN, which lie from 694.41 to 694.63); its sort is unchecked against measurements", "r²SCAN": -1.91, "HSE06": -1.97, "PBEsol": -1.94}, {"member": "bare wurtzite ZnO(10-10)", "note": "1s of F in C5HF6O2, bonded to C; counted from free Hhfac's F bonded to C (the mean of 6 such atoms, at 694.49 eV in r²SCAN, which lie from 694.41 to 694.63); its sort is unchecked against measurements", "r²SCAN": -1.45, "HSE06": -1.4, "PBEsol": -1.54}], "agreement": {"margin": 0.1, "all methods": {"on_each_member's_sign": {"agree": 3, "disagree": 0}, "on_each_pair's_order": {"agree": 3, "disagree": 0}}, "HSE06 against r²SCAN": {"on_each_member's_sign": {"agree": 3, "disagree": 0}, "on_each_pair's_order": {"agree": 3, "disagree": 0}, "mean_difference": -0.07, "mean_absolute_difference_as_percent_of_the_mean_size": 3.4, "mean_absolute_difference_in_changes_between_members_as_percent_of_their_mean_size": 5.7}, "PBEsol against r²SCAN": {"on_each_member's_sign": {"agree": 3, "disagree": 0}, "on_each_pair's_order": {"agree": 3, "disagree": 0}, "mean_difference": -0.00667, "mean_absolute_difference_as_percent_of_the_mean_size": 2.4, "mean_absolute_difference_in_changes_between_members_as_percent_of_their_mean_size": 4.3}}}, {"quantity": "O 1s binding energy from the clean face's vacuum level, in eV", "methods_and_checks": ["Plane-wave PAW DFT in VASP 6.6.1, as the difference of total energies with and without a core hole, corrected on a surface for the hole's periodic images. Each functional takes the same structure, which r²SCAN+rVV10 in our DFT code relaxed, mostly from a learned potential's proposal. Each element's binding energies are tied to one measured line, so the functionals' agreement on their size shows little, and it's their changes between members that test them. The runs have a frozen core, and on our test molecules r²SCAN's 2p shifts of Al, Si, P and S were on average 6 to 7% larger than all-electron PySCF's, by up to 0.6 eV, and some metals' were off by as large a share or more. A small shift whose initial- and final-state parts nearly cancel can be off by a larger one. A member with unlike atoms of an element gives the sort that its note names. Unless the quantity names an element, that atom can be of another element from one member to the next, as the one that binds comes first. Outside metals each face has its own zero, its vacuum level, so a change of binding energy between faces includes that of their potentials, and spectra wouldn't show it as it stands. Members can differ in their site and coverage, and their own records have the known errors."], "members": [{"member": "bare AlN(10-10)", "note": "1s of O in C5H2F5O2, bonded to C, and to Al of the surface; its sort is unchecked against measurements", "r²SCAN": 536.85, "HSE06": 536.8, "PBEsol": 536.97}, {"member": "bare GaN(10-10)", "note": "1s of O in C5HF6O2, bonded to C, and to Ga of the surface; the mean of 1 at 535.77 and 1 at 536.75 in r²SCAN; its sort is unchecked against measurements", "r²SCAN": 536.26, "HSE06": 536.17, "PBEsol": 536.38}, {"member": "bare wurtzite ZnO(10-10)", "note": "1s of O in C5HF6O2, bonded to C, and to Zn of the surface; its sort is unchecked against measurements", "r²SCAN": 537.3, "HSE06": 537.29, "PBEsol": 537.26}], "agreement": {"margin": 0.1, "all methods": {"on_each_member's_sign": {"agree": 3, "disagree": 0}, "on_each_pair's_order": {"agree": 3, "disagree": 0}}, "HSE06 against r²SCAN": {"on_each_member's_sign": {"agree": 3, "disagree": 0}, "on_each_pair's_order": {"agree": 3, "disagree": 0}, "mean_difference": -0.05, "mean_absolute_difference_as_percent_of_the_mean_size": 0.0, "mean_absolute_difference_in_changes_between_members_as_percent_of_their_mean_size": 7.7}, "PBEsol against r²SCAN": {"on_each_member's_sign": {"agree": 3, "disagree": 0}, "on_each_pair's_order": {"agree": 3, "disagree": 0}, "mean_difference": 0.0667, "mean_absolute_difference_as_percent_of_the_mean_size": 0.0, "mean_absolute_difference_in_changes_between_members_as_percent_of_their_mean_size": 15.4}}}, {"quantity": "shift from free Hhfac's O bonded to C, in eV", "methods_and_checks": ["Plane-wave PAW DFT in VASP 6.6.1, as the difference of total energies with and without a core hole, corrected on a surface for the hole's periodic images. Each functional takes the same structure, which r²SCAN+rVV10 in our DFT code relaxed, mostly from a learned potential's proposal. Each element's binding energies are tied to one measured line, so the functionals' agreement on their size shows little, and it's their changes between members that test them. The runs have a frozen core, and on our test molecules r²SCAN's 2p shifts of Al, Si, P and S were on average 6 to 7% larger than all-electron PySCF's, by up to 0.6 eV, and some metals' were off by as large a share or more. A small shift whose initial- and final-state parts nearly cancel can be off by a larger one. A member with unlike atoms of an element gives the sort that its note names. Unless the quantity names an element, that atom can be of another element from one member to the next, as the one that binds comes first. Outside metals each face has its own zero, its vacuum level, so a change of binding energy between faces includes that of their potentials, and spectra wouldn't show it as it stands. Members can differ in their site and coverage, and their own records have the known errors."], "members": [{"member": "bare AlN(10-10)", "note": "1s of O in C5H2F5O2, bonded to C, and to Al of the surface; counted from free Hhfac's O bonded to C; its sort is unchecked against measurements", "HSE06": -2.11}, {"member": "bare GaN(10-10)", "note": "1s of O in C5HF6O2, bonded to C, and to Ga of the surface; the mean of 1 at -3.13 and 1 at -2.16 in r²SCAN; counted from free Hhfac's O bonded to C; its sort is unchecked against measurements", "HSE06": -2.75, "PBEsol": -2.57}, {"member": "bare wurtzite ZnO(10-10)", "note": "1s of O in C5HF6O2, bonded to C, and to Zn of the surface; counted from free Hhfac's O bonded to C; its sort is unchecked against measurements", "r²SCAN": -1.6, "HSE06": -1.62, "PBEsol": -1.68}]}, {"quantity": "C 1s binding energy from the clean face's vacuum level, in eV", "methods_and_checks": ["Plane-wave PAW DFT in VASP 6.6.1, as the difference of total energies with and without a core hole, corrected on a surface for the hole's periodic images. Each functional takes the same structure, which r²SCAN+rVV10 in our DFT code relaxed, mostly from a learned potential's proposal. Each element's binding energies are tied to one measured line, so the functionals' agreement on their size shows little, and it's their changes between members that test them. The runs have a frozen core, and on our test molecules r²SCAN's 2p shifts of Al, Si, P and S were on average 6 to 7% larger than all-electron PySCF's, by up to 0.6 eV, and some metals' were off by as large a share or more. A small shift whose initial- and final-state parts nearly cancel can be off by a larger one. A member with unlike atoms of an element gives the sort that its note names. Unless the quantity names an element, that atom can be of another element from one member to the next, as the one that binds comes first. Outside metals each face has its own zero, its vacuum level, so a change of binding energy between faces includes that of their potentials, and spectra wouldn't show it as it stands. Members can differ in their site and coverage, and their own records have the known errors."], "members": [{"member": "bare AlN(10-10)", "note": "1s of C in C5H2F5O2, bonded to O and 2 C, and to N of the surface; its sort is unchecked against measurements", "r²SCAN": 293.01, "HSE06": 293.13, "PBEsol": 293.03}, {"member": "bare GaN(10-10)", "note": "1s of C in C5HF6O2, bonded to O and 2 C, and to N of the surface; its sort is unchecked against measurements", "r²SCAN": 292.6, "HSE06": 292.7, "PBEsol": 292.61}, {"member": "bare wurtzite ZnO(10-10)", "note": "1s of C in C5HF6O2, bonded to O and 2 C; its own record has a doubt; its sort is unchecked against measurements. Its energy was slow to settle, probably as electrons drifted into a level that the hole pulls down, so every functional's value may include some or all of that transfer. Its values, but for PBEsol's, are from a second start, which stops sooner, with less transfer of electrons, and where a transfer is real the first may be the better.", "r²SCAN": 292.46, "HSE06": 292.79, "PBEsol": 292.29}], "agreement": {"margin": 0.1, "all methods": {"on_each_member's_sign": {"agree": 3, "disagree": 0}, "on_each_pair's_order": {"agree": 2, "disagree": 0, "too_close_to_tell": 1}}, "HSE06 against r²SCAN": {"on_each_member's_sign": {"agree": 3, "disagree": 0}, "on_each_pair's_order": {"agree": 2, "disagree": 0, "too_close_to_tell": 1}, "mean_difference": 0.183, "mean_absolute_difference_as_percent_of_the_mean_size": 0.1, "mean_absolute_difference_in_changes_between_members_as_percent_of_their_mean_size": 41.8}, "PBEsol against r²SCAN": {"on_each_member's_sign": {"agree": 3, "disagree": 0}, "on_each_pair's_order": {"agree": 3, "disagree": 0}, "mean_difference": -0.0467, "mean_absolute_difference_as_percent_of_the_mean_size": 0.0, "mean_absolute_difference_in_changes_between_members_as_percent_of_their_mean_size": 34.5}}}, {"quantity": "shift from free Hhfac's C bonded to O and 2 C, in eV", "methods_and_checks": ["Plane-wave PAW DFT in VASP 6.6.1, as the difference of total energies with and without a core hole, corrected on a surface for the hole's periodic images. Each functional takes the same structure, which r²SCAN+rVV10 in our DFT code relaxed, mostly from a learned potential's proposal. Each element's binding energies are tied to one measured line, so the functionals' agreement on their size shows little, and it's their changes between members that test them. The runs have a frozen core, and on our test molecules r²SCAN's 2p shifts of Al, Si, P and S were on average 6 to 7% larger than all-electron PySCF's, by up to 0.6 eV, and some metals' were off by as large a share or more. A small shift whose initial- and final-state parts nearly cancel can be off by a larger one. A member with unlike atoms of an element gives the sort that its note names. Unless the quantity names an element, that atom can be of another element from one member to the next, as the one that binds comes first. Outside metals each face has its own zero, its vacuum level, so a change of binding energy between faces includes that of their potentials, and spectra wouldn't show it as it stands. Members can differ in their site and coverage, and their own records have the known errors."], "members": [{"member": "bare AlN(10-10)", "note": "1s of C in C5H2F5O2, bonded to O and 2 C, and to N of the surface; counted from free Hhfac's C bonded to O and 2 C (the one at 294.47 eV in r²SCAN, 1.23, 1.43 and 1.54 Å from its heavy neighbours); its sort is unchecked against measurements", "r²SCAN": -1.46, "HSE06": -1.6, "PBEsol": -1.33}, {"member": "bare GaN(10-10)", "note": "1s of C in C5HF6O2, bonded to O and 2 C, and to N of the surface; counted from free Hhfac's C bonded to O and 2 C (the mean of 2 such atoms, at 294.40 eV in r²SCAN, which lie from 294.33 to 294.47); its sort is unchecked against measurements", "r²SCAN": -1.8, "HSE06": -1.91, "PBEsol": -1.7}, {"member": "bare wurtzite ZnO(10-10)", "note": "1s of C in C5HF6O2, bonded to O and 2 C; counted from free Hhfac's C bonded to O and 2 C (the mean of 2 such atoms, at 294.40 eV in r²SCAN, which lie from 294.33 to 294.47); its own record has a doubt; its sort is unchecked against measurements. Its energy was slow to settle, probably as electrons drifted into a level that the hole pulls down, so every functional's value may include some or all of that transfer. Its values, but for PBEsol's, are from a second start, which stops sooner, with less transfer of electrons, and where a transfer is real the first may be the better.", "r²SCAN": -1.94, "HSE06": -1.82, "PBEsol": -2.02}], "agreement": {"margin": 0.1, "all methods": {"on_each_member's_sign": {"agree": 3, "disagree": 0}, "on_each_pair's_order": {"agree": 2, "disagree": 0, "too_close_to_tell": 1}}, "HSE06 against r²SCAN": {"on_each_member's_sign": {"agree": 3, "disagree": 0}, "on_each_pair's_order": {"agree": 2, "disagree": 0, "too_close_to_tell": 1}, "mean_difference": -0.0433, "mean_absolute_difference_as_percent_of_the_mean_size": 7.1, "mean_absolute_difference_in_changes_between_members_as_percent_of_their_mean_size": 54.2}, "PBEsol against r²SCAN": {"on_each_member's_sign": {"agree": 3, "disagree": 0}, "on_each_pair's_order": {"agree": 3, "disagree": 0}, "mean_difference": 0.05, "mean_absolute_difference_as_percent_of_the_mean_size": 6.0, "mean_absolute_difference_in_changes_between_members_as_percent_of_their_mean_size": 43.7}}}, {"quantity": "shift from free Hhfac's C bonded to H and 2 C, in eV", "methods_and_checks": ["Plane-wave PAW DFT in VASP 6.6.1, as the difference of total energies with and without a core hole, corrected on a surface for the hole's periodic images. Each functional takes the same structure, which r²SCAN+rVV10 in our DFT code relaxed, mostly from a learned potential's proposal. Each element's binding energies are tied to one measured line, so the functionals' agreement on their size shows little, and it's their changes between members that test them. The runs have a frozen core, and on our test molecules r²SCAN's 2p shifts of Al, Si, P and S were on average 6 to 7% larger than all-electron PySCF's, by up to 0.6 eV, and some metals' were off by as large a share or more. A small shift whose initial- and final-state parts nearly cancel can be off by a larger one. A member with unlike atoms of an element gives the sort that its note names. Unless the quantity names an element, that atom can be of another element from one member to the next, as the one that binds comes first. Outside metals each face has its own zero, its vacuum level, so a change of binding energy between faces includes that of their potentials, and spectra wouldn't show it as it stands. Members can differ in their site and coverage, and their own records have the known errors."], "members": [{"member": "bare AlN(10-10)", "note": "1s of C in C5H2F5O2, bonded to H and 2 C, and to N of the surface; counted from free Hhfac's C bonded to H and 2 C; its sort is unchecked against measurements", "r²SCAN": -0.17, "HSE06": -0.13, "PBEsol": -0.18}, {"member": "bare GaN(10-10)", "note": "1s of C in C5HF6O2, bonded to H and 2 C; counted from free Hhfac's C bonded to H and 2 C; its sort is unchecked against measurements", "r²SCAN": -2.41, "HSE06": -2.42, "PBEsol": -2.33}, {"member": "bare wurtzite ZnO(10-10)", "note": "1s of C in C5HF6O2, bonded to H and 2 C; counted from free Hhfac's C bonded to H and 2 C; its sort is unchecked against measurements", "r²SCAN": -1.88, "HSE06": -1.86, "PBEsol": -1.94}], "agreement": {"margin": 0.1, "all methods": {"on_each_member's_sign": {"agree": 3, "disagree": 0}, "on_each_pair's_order": {"agree": 3, "disagree": 0}}, "HSE06 against r²SCAN": {"on_each_member's_sign": {"agree": 3, "disagree": 0}, "on_each_pair's_order": {"agree": 3, "disagree": 0}, "mean_difference": 0.0167, "mean_absolute_difference_as_percent_of_the_mean_size": 1.6, "mean_absolute_difference_in_changes_between_members_as_percent_of_their_mean_size": 2.2}, "PBEsol against r²SCAN": {"on_each_member's_sign": {"agree": 3, "disagree": 0}, "on_each_pair's_order": {"agree": 3, "disagree": 0}, "mean_difference": 0.00333, "mean_absolute_difference_as_percent_of_the_mean_size": 3.4, "mean_absolute_difference_in_changes_between_members_as_percent_of_their_mean_size": 6.3}}}, {"quantity": "shift from free Hhfac's C bonded to 3 F and C, in eV", "methods_and_checks": ["Plane-wave PAW DFT in VASP 6.6.1, as the difference of total energies with and without a core hole, corrected on a surface for the hole's periodic images. Each functional takes the same structure, which r²SCAN+rVV10 in our DFT code relaxed, mostly from a learned potential's proposal. Each element's binding energies are tied to one measured line, so the functionals' agreement on their size shows little, and it's their changes between members that test them. The runs have a frozen core, and on our test molecules r²SCAN's 2p shifts of Al, Si, P and S were on average 6 to 7% larger than all-electron PySCF's, by up to 0.6 eV, and some metals' were off by as large a share or more. A small shift whose initial- and final-state parts nearly cancel can be off by a larger one. A member with unlike atoms of an element gives the sort that its note names. Unless the quantity names an element, that atom can be of another element from one member to the next, as the one that binds comes first. Outside metals each face has its own zero, its vacuum level, so a change of binding energy between faces includes that of their potentials, and spectra wouldn't show it as it stands. Members can differ in their site and coverage, and their own records have the known errors."], "members": [{"member": "bare AlN(10-10)", "note": "1s of C in C5H2F5O2, bonded to 3 F and C; counted from free Hhfac's C bonded to 3 F and C (the one at 298.76 eV in r²SCAN, 1.32, 1.34, 1.35 and 1.54 Å from its heavy neighbours); its own record has a doubt; its sort is unchecked against measurements. Its energy was slow to settle, probably as electrons drifted into a level that the hole pulls down, so every functional's value may include some or all of that transfer.", "r²SCAN": -1.47, "HSE06": -1.39, "PBEsol": -1.45}, {"member": "bare GaN(10-10)", "note": "1s of C in C5HF6O2, bonded to 3 F and C; the mean of 1 at -2.43 and 1 at -1.54 in r²SCAN; counted from free Hhfac's C bonded to 3 F and C (the mean of 2 such atoms, at 298.93 eV in r²SCAN, which lie from 298.76 to 299.11); its own record has a doubt; its sort is unchecked against measurements. At least one line's energy was slow to settle, probably as electrons drifted into a level that the hole pulls down, so every functional's value may include some or all of that transfer. At least one line's values, but for PBEsol's, are from a second start, which stops sooner, with less transfer of electrons, and where a transfer is real the first may be the better.", "HSE06": -2.0, "PBEsol": -1.97}, {"member": "bare wurtzite ZnO(10-10)", "note": "1s of C in C5HF6O2, bonded to 3 F and C; counted from free Hhfac's C bonded to 3 F and C (the mean of 2 such atoms, at 298.93 eV in r²SCAN, which lie from 298.76 to 299.11); its sort is unchecked against measurements", "r²SCAN": -1.51, "HSE06": -1.44, "PBEsol": -1.57}]}, {"quantity": "shift from the substrate's own line, of a surface atom that the species has changed, in eV", "methods_and_checks": ["Plane-wave PAW DFT in VASP 6.6.1, as the difference of total energies with and without a core hole, corrected on a surface for the hole's periodic images. Each functional takes the same structure, which r²SCAN+rVV10 in our DFT code relaxed, mostly from a learned potential's proposal. Each element's binding energies are tied to one measured line, so the functionals' agreement on their size shows little, and it's their changes between members that test them. The runs have a frozen core, and on our test molecules r²SCAN's 2p shifts of Al, Si, P and S were on average 6 to 7% larger than all-electron PySCF's, by up to 0.6 eV, and some metals' were off by as large a share or more. A small shift whose initial- and final-state parts nearly cancel can be off by a larger one. A member with unlike atoms of an element gives the sort that its note names. Unless the quantity names an element, that atom can be of another element from one member to the next, as the one that binds comes first. Outside metals each face has its own zero, its vacuum level, so a change of binding energy between faces includes that of their potentials, and spectra wouldn't show it as it stands. Members can differ in their site and coverage, and their own records have the known errors."], "members": [{"member": "bare AlN(10-10)", "note": "2p3/2 of surface Al bonded to 3 N, and to F of the species; the mean of 1 at -0.07 and 1 at 0.90 in r²SCAN; its sort is unchecked against measurements", "r²SCAN": 0.42, "HSE06": 0.44, "PBEsol": 0.39}, {"member": "bare GaN(10-10)", "note": "2p3/2 of surface Ga bonded to 3 N, and to O of the species; the mean of 1 at 0.03 and 1 at 0.76 in r²SCAN; its sort is unchecked against measurements", "r²SCAN": 0.4, "HSE06": 0.43, "PBEsol": 0.37}, {"member": "bare wurtzite ZnO(10-10)", "note": "2p3/2 of surface Zn bonded to 3 O, and to O of the species; its sort is unchecked against measurements", "r²SCAN": 0.22, "HSE06": 0.24, "PBEsol": 0.21}], "agreement": {"margin": 0.1, "all methods": {"on_each_member's_sign": {"agree": 3, "disagree": 0}, "on_each_pair's_order": {"agree": 2, "disagree": 0, "too_close_to_tell": 1}}, "HSE06 against r²SCAN": {"on_each_member's_sign": {"agree": 3, "disagree": 0}, "on_each_pair's_order": {"agree": 2, "disagree": 0, "too_close_to_tell": 1}, "mean_difference": 0.0233, "mean_absolute_difference_as_percent_of_the_mean_size": 6.7, "mean_absolute_difference_in_changes_between_members_as_percent_of_their_mean_size": 5.0}, "PBEsol against r²SCAN": {"on_each_member's_sign": {"agree": 3, "disagree": 0}, "on_each_pair's_order": {"agree": 2, "disagree": 0, "too_close_to_tell": 1}, "mean_difference": -0.0233, "mean_absolute_difference_as_percent_of_the_mean_size": 6.7, "mean_absolute_difference_in_changes_between_members_as_percent_of_their_mean_size": 10.0}}}]}